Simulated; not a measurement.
{"film": "amorphous In–Ga oxide (In:Ga = 3:1)", "defect": "an oxygen vacancy", "method": "Plane-wave PAW DFT in VASP 6.6.1, with the potentials In_d, Ga_d_GW, Zn, O and H, at 450 eV, in a periodic amorphous cell of about 72 metal atoms, made self-consistent at the one k-point (¼, ¼, ¼). Each run begins with a rough one in PBEsol, which in a charged cell gives a BRMIX warning, as it starts from neutral atoms. Every run is a single point at a structure that r²SCAN relaxed in our DFT code, in a cell that a learned potential had quenched. A defect's structure is a minimum from a search about one site. It needn't be the lowest there, nor its charge the stable one. The cell has one defect for about 100 O, and a uniform background cancels any charge. Its O are matched to the perfect film's by the least movement, which also names any vacant site, and a distance from the defect is from the nearest of that site and its H. The O K edge is the absorption of X-rays by one O's 1s electron, in the dipole approximation, as the mean of three polarisations. The cell is made self-consistent, without spin, with a whole 1s electron or half of one taken from that O and from the cell, in the meta-GGA r²SCAN or LAK. With that density held, the empty levels are found at four special k-points. A line's energy is its level, plus the cost in total energy of the whole hole in the same functional, plus one constant for each method, which puts crystalline ZnO's highest peak at 537.6 eV, the median of seven published spectra, which span 1.1 eV. Lines are Gaussians, 1 eV wide at half height, and there are no vibrations or excitations of a second electron. Everything is for 528 to 548 eV. The edge is where the cross-section first reaches 0.25 Mb, the mean energy is weighted by it, and a peak is a maximum that stands out by 3% of the highest. An initial-state shift is the depth of r²SCAN's 1s level with no hole, less the mean in the perfect cell. For that, the levels of the half of the atoms that lie furthest from the defect are aligned with the perfect cell's. The O is the hydroxyl's, or at a vacancy the one within 4 Å whose level the vacancy changes most, up or down. It's compared with the O at the same site of the perfect film. A film's spectrum would be the mean over all its O. In, Ga and Zn count as bonded to O within 2.65, 2.35 and 2.5 Å, and to H within 2.45, 2.2 and 2.25, and H to O within 1.3.", "film's_making": "The film is modelled by 8 cubic, periodic and stoichiometric cells of 180 atoms, with no surface and no hydrogen of their own. A learned potential cooled each from a melt, at 10 K/ps from 1,900 to 700 K, at no pressure. r²SCAN relaxed the cells to zero pressure, though a cube keeps a shear stress of about 1 GPa, and aged them: it put a vacancy (neutral, and +2) or a proton at each O, or a hydride beside each metal atom, relaxed, undid that and relaxed again, and kept any form that was over 0.04 eV lower with no O–O or metal–metal bond. A wider search can still find lower ones. A sputtered or ALD film isn't made so, and its structure may differ.", "known_errors": "At three sites in r²SCAN with a whole hole, a 3×3×3 mesh in place of the four k-points changed the cross-section by 1% on average, and moved the edge and peaks by at most 0.1 eV, though a faint peak can come or go. No larger cell was tried, and no second code has repeated a spectrum.", "lab_check": "Six measured peaks of crystalline β-Ga₂O₃, In₂O₃ and Mg(OH)₂ were compared with our nearest ones. On the scale that we had fixed beforehand, from the highest peaks of ZnO and MgO, r²SCAN's with a whole hole were 1.0 eV off on average, or 30% of the peaks' spacing, which misses our bar of 15%. That matched different peaks of MgO, so after seeing the spectra we set the scale here on ZnO alone. On it the miss is 0.5 eV (15%) with a whole hole in either functional, which is no fresh test. Half a hole does as well on the oxides, but gives no separate first peak in the hydroxide. The heights weren't checked, and we found no measured spectrum of a film like these or of a defect.", "series": "O K edges: oxygen vacancies in amorphous In–Ga oxide (In:Ga = 3:1)", "cell": {"name": "cell 3, site 144", "atoms_with_no_defect": "In54 Ga18 O108", "side_Å": 13.35, "film's_density_g/cm³": 6.51}, "charge": "0", "metals_about_the_vacant_site_in_the_perfect_film": "In2Ga", "atoms_within_4_Å_of_the_defect_or_described_below,_by_their_numbers_in_this_cell,_xyz_in_Å": "the vacant site: 0.00 0.00 0.00; Ga 60: 1.47 -0.35 0.48; In 40: -0.89 0.65 1.86; O 112: -2.30 -0.75 -0.76; In 3: -1.04 -0.44 -2.35; O 75: -1.85 1.99 0.43; O 165: 2.56 -0.90 -1.03; Ga 71: -0.73 2.80 -0.80; O 93: -0.86 1.76 -2.34; O 131: 1.69 -2.16 1.35; O 88: 2.84 0.44 1.55; O 162: -2.60 -0.57 1.95; O 74: -0.04 -3.34 -0.66; O 160: 1.08 3.21 -0.63; O 140: 0.65 -1.14 -3.22; O 86: 0.39 0.15 3.47; In 23: 1.52 -2.66 -1.90; In 37: -3.58 0.82 -0.36; In 50: -3.01 -2.13 0.63; Ga 59: 0.49 -3.62 1.10", "about_this_form": ["In r²SCAN this form's highest filled level lies 0.3 to 0.7 eV under the conduction edge. "], "O": "atom 112", "is": "the most changed O within 4 Å", "neighbours_(and_how_many_O_each_metal_has)": "In at 2.04 Å (4 O), In at 2.06 Å (5 O), In at 2.09 Å (5 O)", "from_the_defect_Å": 2.54, "in_the_perfect_film": "In at 2.13 Å (5 O), In at 2.16 Å (6 O), In at 2.22 Å (5 O), In at 2.31 Å (6 O)", "moved_from_there_Å": 0.57, "initial-state_shift_in_r²SCAN_eV": 0.12, "of_which_the_change_from_the_perfect_film_eV": -0.39, "absorption_in_the_perfect_film": {"cross-section_in_Mb_at_every_0.5_eV_from_528_eV": {"r²SCAN, whole hole": "0.00 0.00 0.00 0.00 0.00 0.01 0.06 0.17 0.47 0.96 1.40 1.45 1.08 0.68 0.47 0.44 0.50 0.46 0.45 0.49 0.52 0.59 0.66 0.64 0.59 0.51 0.45 0.45 0.43 0.40 0.37 0.33 0.31 0.31 0.33 0.37 0.38 0.38 0.36 0.34 0.32", "r²SCAN, half a hole": "0.00 0.00 0.00 0.00 0.01 0.04 0.10 0.24 0.49 0.87 1.33 1.62 1.42 0.92 0.61 0.61 0.62 0.58 0.57 0.58 0.64 0.71 0.74 0.78 0.72 0.62 0.59 0.56 0.53 0.50 0.45 0.39 0.36 0.37 0.40 0.41 0.42 0.41 0.40 0.37 0.33", "LAK, whole hole": "0.00 0.00 0.00 0.00 0.00 0.02 0.06 0.18 0.49 0.98 1.40 1.41 1.02 0.64 0.47 0.46 0.49 0.44 0.43 0.46 0.48 0.55 0.63 0.62 0.57 0.49 0.43 0.44 0.43 0.39 0.36 0.33 0.30 0.30 0.33 0.37 0.38 0.38 0.36 0.34 0.32"}, "peaks_in_eV_(and_Mb)": {"r²SCAN, whole hole": "533.3 (1.48), 536.0 (0.50), 539.1 (0.66), 546.2 (0.38)", "r²SCAN, half a hole": "533.5 (1.62), 535.8 (0.63), 539.5 (0.78), 546.1 (0.42)", "LAK, whole hole": "533.2 (1.47), 539.1 (0.63), 546.2 (0.38)"}, "edge_eV": {"r²SCAN, whole hole": 531.68, "r²SCAN, half a hole": 531.52, "LAK, whole hole": 531.65}, "mean_energy_eV": {"r²SCAN, whole hole": 538.18, "r²SCAN, half a hole": 538.21, "LAK, whole hole": 538.16}}, "absorption_with_the_defect": {"cross-section_in_Mb_at_every_0.5_eV_from_528_eV": {"r²SCAN, whole hole": "0.00 0.00 0.00 0.00 0.00 0.03 0.16 0.44 0.69 0.86 1.07 1.08 0.90 0.74 0.59 0.47 0.42 0.39 0.39 0.44 0.48 0.46 0.46 0.51 0.53 0.55 0.60 0.64 0.65 0.57 0.43 0.33 0.29 0.28 0.28 0.27 0.28 0.31 0.35 0.41 0.47", "r²SCAN, half a hole": "0.00 0.00 0.00 0.00 0.02 0.08 0.22 0.40 0.56 0.79 1.09 1.28 1.25 1.02 0.73 0.59 0.53 0.48 0.48 0.54 0.55 0.54 0.58 0.59 0.57 0.61 0.67 0.75 0.81 0.71 0.51 0.41 0.35 0.34 0.32 0.31 0.33 0.35 0.38 0.44 0.46", "LAK, whole hole": "0.00 0.00 0.00 0.00 0.01 0.04 0.19 0.48 0.71 0.85 1.04 1.03 0.87 0.73 0.59 0.47 0.41 0.37 0.37 0.42 0.46 0.43 0.43 0.47 0.50 0.51 0.57 0.61 0.62 0.56 0.43 0.32 0.28 0.27 0.29 0.28 0.28 0.32 0.36 0.42 0.47"}, "peaks_in_eV_(and_Mb)": {"r²SCAN, whole hole": "533.2 (1.11), 541.8 (0.65)", "r²SCAN, half a hole": "533.7 (1.29), 542.0 (0.81)", "LAK, whole hole": "533.2 (1.07), 541.8 (0.62)"}, "edge_eV": {"r²SCAN, whole hole": 531.19, "r²SCAN, half a hole": 531.09, "LAK, whole hole": 531.12}, "mean_energy_eV": {"r²SCAN, whole hole": 538.26, "r²SCAN, half a hole": 538.31, "LAK, whole hole": 538.24}}, "change_from_the_perfect_film_eV": {"edge": {"r²SCAN, whole hole": -0.49, "r²SCAN, half a hole": -0.43, "LAK, whole hole": -0.53}, "mean energy": {"r²SCAN, whole hole": 0.08, "r²SCAN, half a hole": 0.1, "LAK, whole hole": 0.08}}, "run_times": ["r²SCAN ground state, with core levels and field gradients, in VASP, 2 runs (179 to 180 atoms): 660 to 1,358 s each on 16 vCPUs (Intel Xeon).", "r²SCAN single point with a core hole, and its absorption at that density, in VASP, 2 runs (179 to 180 atoms): 2,035 to 2,614 s each on 16 vCPUs (AMD EPYC, Intel Xeon).", "r²SCAN single point with half a core hole, and its absorption at that density, in VASP, 2 runs (179 to 180 atoms): 2,273 to 2,554 s each on 16 vCPUs (AMD EPYC, Intel Xeon).", "LAK single point with a core hole, and its absorption at that density, in VASP, 2 runs (179 to 180 atoms): 2,644 to 3,519 s each on 16 vCPUs (AMD EPYC).", "LAK ground state, with core levels and field gradients, in VASP, 2 runs (179 to 180 atoms): 690 to 1,238 s each on 16 vCPUs (AMD EPYC)."]}